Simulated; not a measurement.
{"formula": "Y3GeSe2", "space_group": "P-3m1", "property": "plasma frequency and Fermi velocity", "method": {"name": "r²SCAN", "program": "The DFT code and BoltzTraP2 26.3.1", "known_error": "In our tests on 28 metals, its plasma frequencies missed the measured ones by 13% in the median and were mostly too high, most of all in the magnets Fe and FeSn, at 1.7 and 2.6 times the measured."}, "notes": ["BoltzTraP2 interpolated the bands from 362 irreducible k-points. The sums over the Fermi surface are at 300 K, without spin–orbit coupling. The plasma frequency is Drude's, unscreened. All electrons are taken to have one mean free path λ, which isn't calculated. Correlations that make electrons heavier are left out."], "values": {"plasma_frequency_eV": 3.86, "rms_fermi_velocity_1e5_m_per_s": 6.96, "resistivity_times_mean_free_path_1e-16_ohm_m2": 23.4, "lowest_plasma_frequency_eV": 3.59, "highest_plasma_frequency_eV": 3.99, "resistivity_times_mean_free_path_along_best_axis_1e-16_ohm_m2": 22.1, "resistivity_times_mean_free_path_along_worst_axis_1e-16_ohm_m2": 26.6}, "structure": {"cell": {"a": 4.121, "c": 10.105}, "sites": [["Y", "1a", 0, 0, 0], ["Y", "2d", "1/3", "2/3", 0.3458], ["Ge", "1b", 0, 0, 0.5], ["Se", "2d", "1/3", "2/3", 0.8366]], "relaxed_in": "r²SCAN", "starting_structure": "a guess, made by putting other elements into another crystal's structure, and relaxing or resizing it with learned potentials"}, "ground_state": {"method": "r²SCAN", "program": "dft", "energy_above_hull_meV_per_atom": 54, "magnetic_order": "none"}, "notes_on_the_results": {"notes": ["The plasma frequency is 3.99 eV in the ab plane and 3.59 along c, with a root mean square of 3.86. On their own k-mesh, these sums have 0.29 states per eV and atom at the Fermi level.", "The resistivity times λ is 22.1 × 10⁻¹⁶ Ω m² in the ab plane and 26.6 along c, with a harmonic mean of 23.4.", "The remaining notes are on the crystal's structure and ground state.", "The crystal lies 54 meV per atom above another structure of this formula, one from OQMD in space group Immm."]}, "run_times": {"this_property": ["r²SCAN single point with band energies, 2 runs (6 atoms, 400 k-points): 13 s (bands at 168 k-points) and 24 s (bands at 68 k-points) on 4 vCPUs (Intel Xeon).", "r²SCAN single point with band energies, 3 runs (6 atoms, 400 k-points): from 9 s (bands at 320 k-points) to 11 s (bands at 362 k-points) on 16 vCPUs, summing to 30 s.", "BoltzTraP2, band interpolation and Boltzmann transport, 3 runs (6 atoms, 3 bands): from 5 s (68 irreducible k-points) to 5 s (362 irreducible k-points) on 4 vCPUs (Intel Xeon), summing to 15 s.", "Together these used 11 vCPU-minutes."]}}